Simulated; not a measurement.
{"series": "The ions of CrOₙCl, in the gas", "what_changes": "the number of O ligands, n", "about": "These values are gathered from the members' own records, and the series may have further members that aren't given here. A pair of members is compared in the methods that have both. The methods disagree on it if two put it in opposite orders, each by more than any stated margin, and it's otherwise too close to tell if one is within that margin. Signs are counted likewise. A percentage is null where the mean size is within the margin. Agreement between methods doesn't show that they're right.", "quantities": [{"quantity": "the vertical ionisation energy, in eV", "methods_and_checks": ["Single points in PySCF, in a triple-zeta basis with diffuse functions (quadruple zeta for CCSD(T)), on ωB97X-D3(BJ) structures, with a shared spin–orbit shift and, unless the value is vertical, zero-point energy. A member may never have been made. The check that follows covers only the members that are marked as within it. On 24 measured vertical ionisation energies of transition metals' compounds (d⁰ and d¹⁰ halides and oxides, metallocenes and two carbonyls), ωB97M-V is off by a mean of 0.22 eV (2.3%), which passes the limit of 5% that was set beforehand, as do its trends."], "members": [{"member": "CrCl", "ωB97M-V": 8.28, "PBE0-D3(BJ)": 8.42, "r²SCAN-D4": 8.55, "B2GP-PLYP-D3(BJ)": 8.32, "CCSD(T)": 8.3}, {"member": "CrOCl", "note": "In ωB97M-V, CrOCl⁺ at the neutral's structure is a mixture of spins (⟨S²⟩ is 2.22, against 2.00 for a pure triplet), and no energy is corrected for that. In the reference determinant of B2GP-PLYP-D3(BJ), CrOCl is a mixture of spins (⟨S²⟩ is 4.22, against 3.75 for a pure quartet), which makes B2GP-PLYP-D3(BJ) less sure.", "ωB97M-V": 9.52, "PBE0-D3(BJ)": 9.47, "r²SCAN-D4": 9.29, "B2GP-PLYP-D3(BJ)": 9.83, "CCSD(T)": 9.43}, {"member": "CrO2Cl", "note": "ωB97M-V is 0.89 eV from CCSD(T) for this value, so the main value is unsure. CCSD(T) is unsure, since its triples move it by 1.17 eV for this value. Its own record has more doubts.", "ωB97M-V": 11.18, "PBE0-D3(BJ)": 11.08, "r²SCAN-D4": 10.62, "B2GP-PLYP-D3(BJ)": 7.22, "CCSD(T)": 10.3}], "agreement": {"margin": 0.05, "all methods": {"on_each_member's_sign": {"agree": 3, "disagree": 0}, "on_each_pair's_order": {"agree": 1, "disagree": 2}}, "PBE0-D3(BJ) against ωB97M-V": {"on_each_member's_sign": {"agree": 3, "disagree": 0}, "on_each_pair's_order": {"agree": 3, "disagree": 0}, "mean_difference": -0.00333, "mean_absolute_difference_as_percent_of_the_mean_size": 1.0, "mean_absolute_difference_in_changes_between_members_as_percent_of_their_mean_size": 8.3}, "r²SCAN-D4 against ωB97M-V": {"on_each_member's_sign": {"agree": 3, "disagree": 0}, "on_each_pair's_order": {"agree": 3, "disagree": 0}, "mean_difference": -0.173, "mean_absolute_difference_as_percent_of_the_mean_size": 3.7, "mean_absolute_difference_in_changes_between_members_as_percent_of_their_mean_size": 28.6}, "B2GP-PLYP-D3(BJ) against ωB97M-V": {"on_each_member's_sign": {"agree": 3, "disagree": 0}, "on_each_pair's_order": {"agree": 1, "disagree": 2}, "mean_difference": -1.2, "mean_absolute_difference_as_percent_of_the_mean_size": 14.9, "mean_absolute_difference_in_changes_between_members_as_percent_of_their_mean_size": 147.2}, "CCSD(T) against ωB97M-V": {"on_each_member's_sign": {"agree": 3, "disagree": 0}, "on_each_pair's_order": {"agree": 3, "disagree": 0}, "mean_difference": -0.317, "mean_absolute_difference_as_percent_of_the_mean_size": 3.4, "mean_absolute_difference_in_changes_between_members_as_percent_of_their_mean_size": 31.0}}}, {"quantity": "the adiabatic ionisation energy, in eV", "methods_and_checks": ["Single points in PySCF, in a triple-zeta basis with diffuse functions (quadruple zeta for CCSD(T)), on ωB97X-D3(BJ) structures, with a shared spin–orbit shift and, unless the value is vertical, zero-point energy. A member may never have been made. Each ion has the lowest form that any start reached. Other isomers weren't searched for, and may lie lower. The check that follows covers only the members that are marked as within it. On 23 measured adiabatic ionisation energies of transition metals' compounds (small oxides, carbonyls, Cp compounds and three monofluorides), ωB97M-V is off by a mean of 0.22 eV (2.9%), which passes the limit of 5% that was set beforehand, as do its trends."], "members": [{"member": "CrCl", "ωB97M-V": 8.2, "PBE0-D3(BJ)": 8.34, "r²SCAN-D4": 8.47, "B2GP-PLYP-D3(BJ)": 8.25, "CCSD(T)": 8.2}, {"member": "CrOCl", "note": "The methods disagree on the spin of CrOCl⁺: the singlet is lower in B2GP-PLYP-D3(BJ), by up to 0.48 eV. The relaxed CrOCl⁺ is taken as the triplet in every method. In the reference determinant of B2GP-PLYP-D3(BJ), CrOCl is a mixture of spins (⟨S²⟩ is 4.22, against 3.75 for a pure quartet), which makes B2GP-PLYP-D3(BJ) less sure. Its own record has more doubts.", "ωB97M-V": 9.29, "PBE0-D3(BJ)": 9.28, "r²SCAN-D4": 9.16, "B2GP-PLYP-D3(BJ)": 9.14, "CCSD(T)": 9.16}, {"member": "CrO2Cl", "note": "ωB97M-V is 0.73 eV from CCSD(T) for this value, so the main value is unsure. CCSD(T) is unsure, since its triples move it by 0.99 eV for this value. Its own record has more doubts.", "ωB97M-V": 10.81, "PBE0-D3(BJ)": 10.71, "r²SCAN-D4": 10.34, "B2GP-PLYP-D3(BJ)": 7.13, "CCSD(T)": 10.09}], "agreement": {"margin": 0.05, "all methods": {"on_each_member's_sign": {"agree": 3, "disagree": 0}, "on_each_pair's_order": {"agree": 1, "disagree": 2}}, "PBE0-D3(BJ) against ωB97M-V": {"on_each_member's_sign": {"agree": 3, "disagree": 0}, "on_each_pair's_order": {"agree": 3, "disagree": 0}, "mean_difference": 0.01, "mean_absolute_difference_as_percent_of_the_mean_size": 0.9, "mean_absolute_difference_in_changes_between_members_as_percent_of_their_mean_size": 9.2}, "r²SCAN-D4 against ωB97M-V": {"on_each_member's_sign": {"agree": 3, "disagree": 0}, "on_each_pair's_order": {"agree": 3, "disagree": 0}, "mean_difference": -0.11, "mean_absolute_difference_as_percent_of_the_mean_size": 3.1, "mean_absolute_difference_in_changes_between_members_as_percent_of_their_mean_size": 28.4}, "B2GP-PLYP-D3(BJ) against ωB97M-V": {"on_each_member's_sign": {"agree": 3, "disagree": 0}, "on_each_pair's_order": {"agree": 1, "disagree": 2}, "mean_difference": -1.26, "mean_absolute_difference_as_percent_of_the_mean_size": 13.7, "mean_absolute_difference_in_changes_between_members_as_percent_of_their_mean_size": 142.9}, "CCSD(T) against ωB97M-V": {"on_each_member's_sign": {"agree": 3, "disagree": 0}, "on_each_pair's_order": {"agree": 3, "disagree": 0}, "mean_difference": -0.283, "mean_absolute_difference_as_percent_of_the_mean_size": 3.0, "mean_absolute_difference_in_changes_between_members_as_percent_of_their_mean_size": 27.6}}}, {"quantity": "the adiabatic electron affinity, in eV", "methods_and_checks": ["Single points in PySCF, in a triple-zeta basis with diffuse functions (quadruple zeta for CCSD(T)), on ωB97X-D3(BJ) structures, with a shared spin–orbit shift and, unless the value is vertical, zero-point energy. A member may never have been made. Each ion has the lowest form that any start reached. Other isomers weren't searched for, and may lie lower. The check that follows covers only the members that are marked as within it. On 36 measured adiabatic electron affinities of transition metals' compounds (mostly oxides and carbonyls, with only two halides), ωB97M-V is off by a mean of 0.20 eV (9.8%), which passes the limit of 12% that was set beforehand, as do its trends."], "members": [{"member": "CrCl", "note": "The quintet of CrCl⁻ lies too close to its septet to be sure of its spin.", "ωB97M-V": 1.04, "PBE0-D3(BJ)": 1.13, "r²SCAN-D4": 1.18, "B2GP-PLYP-D3(BJ)": 1.06, "CCSD(T)": 1.12}, {"member": "CrOCl", "note": "In the reference determinant of B2GP-PLYP-D3(BJ), CrOCl is a mixture of spins (⟨S²⟩ is 4.22, against 3.75 for a pure quartet), which makes B2GP-PLYP-D3(BJ) less sure.", "ωB97M-V": 1.95, "PBE0-D3(BJ)": 1.93, "r²SCAN-D4": 1.84, "B2GP-PLYP-D3(BJ)": 2.18, "CCSD(T)": 1.8}, {"member": "CrO2Cl", "note": "The double hybrid lies 1.36 eV outside the other functionals' range for this value. Either side may be wrong, as where one determinant describes a species badly. In B2GP-PLYP-D3(BJ) the adiabatic affinity is above the vertical detachment energy, by up to 2.11 eV in electronic energy, which a method's own lowest structures and states couldn't give. These are single points on ωB97X-D3(BJ)'s, so at least one of the two values is poor there. Its own record has more doubts.", "ωB97M-V": 3.62, "PBE0-D3(BJ)": 3.52, "r²SCAN-D4": 3.12, "B2GP-PLYP-D3(BJ)": 4.98, "CCSD(T)": 3.45}], "agreement": {"margin": 0.05, "all methods": {"on_each_member's_sign": {"agree": 3, "disagree": 0}, "on_each_pair's_order": {"agree": 3, "disagree": 0}}, "PBE0-D3(BJ) against ωB97M-V": {"on_each_member's_sign": {"agree": 3, "disagree": 0}, "on_each_pair's_order": {"agree": 3, "disagree": 0}, "mean_difference": -0.01, "mean_absolute_difference_as_percent_of_the_mean_size": 3.2, "mean_absolute_difference_in_changes_between_members_as_percent_of_their_mean_size": 7.4}, "r²SCAN-D4 against ωB97M-V": {"on_each_member's_sign": {"agree": 3, "disagree": 0}, "on_each_pair's_order": {"agree": 3, "disagree": 0}, "mean_difference": -0.157, "mean_absolute_difference_as_percent_of_the_mean_size": 11.3, "mean_absolute_difference_in_changes_between_members_as_percent_of_their_mean_size": 24.8}, "B2GP-PLYP-D3(BJ) against ωB97M-V": {"on_each_member's_sign": {"agree": 3, "disagree": 0}, "on_each_pair's_order": {"agree": 3, "disagree": 0}, "mean_difference": 0.537, "mean_absolute_difference_as_percent_of_the_mean_size": 24.4, "mean_absolute_difference_in_changes_between_members_as_percent_of_their_mean_size": 51.9}, "CCSD(T) against ωB97M-V": {"on_each_member's_sign": {"agree": 3, "disagree": 0}, "on_each_pair's_order": {"agree": 3, "disagree": 0}, "mean_difference": -0.08, "mean_absolute_difference_as_percent_of_the_mean_size": 6.1, "mean_absolute_difference_in_changes_between_members_as_percent_of_their_mean_size": 9.7}}}, {"quantity": "the peak of the total cross section for ionisation by electrons, in Å²", "methods_and_checks": ["The binary-encounter-Bethe (BEB) model, on PySCF's Hartree–Fock orbitals with its threshold moved to DFT's ionisation energy, or on G₀W₀'s levels from ωB97X-D3(BJ). Both have core potentials beyond Ne. On 1 measured peak cross section of a transition metal's compound, BEB on Hartree–Fock's levels is off by 0.30 Å² (2.0%), but that is too few to judge."], "members": [{"member": "CrCl", "note": "Hartree–Fock's electronic state is only partly like DFT's, so the sum on its levels is rougher than usual.", "BEB on Hartree–Fock's levels": 7.1, "BEB on G₀W₀'s levels": 8.53}, {"member": "CrOCl", "note": "In the reference determinant of B2GP-PLYP-D3(BJ), CrOCl is a mixture of spins (⟨S²⟩ is 4.22, against 3.75 for a pure quartet), which makes B2GP-PLYP-D3(BJ) less sure.", "BEB on Hartree–Fock's levels": 7.41, "BEB on G₀W₀'s levels": 8.36}, {"member": "CrO2Cl", "note": "In the reference determinant of CCSD(T), CrO2Cl is a mixture of spins (⟨S²⟩ is 1.23, against 0.75 for a pure doublet), which makes CCSD(T) and B2GP-PLYP-D3(BJ) less sure.", "BEB on Hartree–Fock's levels": 7.99, "BEB on G₀W₀'s levels": 9.29}], "agreement": {"BEB on G₀W₀'s levels against BEB on Hartree–Fock's levels": {"on_each_member's_sign": {"agree": 3, "disagree": 0}, "on_each_pair's_order": {"agree": 2, "disagree": 1}, "mean_difference": 1.23, "mean_absolute_difference_as_percent_of_the_mean_size": 16.4, "mean_absolute_difference_in_changes_between_members_as_percent_of_their_mean_size": 53.9}}}, {"quantity": "the mean static electronic polarisability, in Å³", "methods_and_checks": ["ωB97M-V without its VV10 term, in PySCF, with all electrons in x2c-TZVPPall and diffuse functions. The polarisability is the electronic part alone, from the dipole in small static fields. The check that follows covers only the members that are marked as within it. On 16 measured polarisabilities (of hydrides, halides, three metallocenes and OsO4), ωB97M-V is off by a mean of 0.31 Å³ (3.6%), which passes the limit of 6% that was set beforehand, as do its trends."], "members": [{"member": "CrCl", "ωB97M-V": 8.72}, {"member": "CrOCl", "note": "In the reference determinant of B2GP-PLYP-D3(BJ), CrOCl is a mixture of spins (⟨S²⟩ is 4.22, against 3.75 for a pure quartet), which makes B2GP-PLYP-D3(BJ) less sure.", "ωB97M-V": 7.57}, {"member": "CrO2Cl", "note": "In the reference determinant of CCSD(T), CrO2Cl is a mixture of spins (⟨S²⟩ is 1.23, against 0.75 for a pure doublet), which makes CCSD(T) and B2GP-PLYP-D3(BJ) less sure.", "ωB97M-V": 7.66}]}]}